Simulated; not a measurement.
{"material": "amorphous In₆₄Hf₁₉Si₁₇ oxide", "nominal_atomic_percent": {"Hf": 7.09, "In": 23.88, "O": 62.69, "Si": 6.34}, "how_its_cells_were_made": "The learned potential PET-MAD-S 1.6 cooled 6 melts of about 100 atoms (starting temperature 3100 to 3600 K) at 68 to 80 K/ps, with its pressure corrected to DFT's, to 45% of their starting temperature, and then to 300 K in a few ps. VASP, in r²SCAN+rVV10 without spin, then relaxed each glass's atoms and volume at 0 K. Springs kept the hot anions from pairing. So fast a quench leaves more disorder than a real glass has, and the composition may really crystallise or unmix.", "cell": "Number 6 of 6. One cell's values scatter about the glass's.", "atoms_in_the_cell": {"Hf": 8, "In": 24, "O": 64, "Si": 6}, "structure": {"method": "A learned potential's quench, last relaxed in r²SCAN+rVV10 by our DFT code.", "cubic_cell_side_angstrom": 11.13, "positions_angstrom": {"Hf": [[5.76, 0.97, 4.45], [3.98, 3.32, 5.9], [1.02, 2.71, 7.06], [3.41, 2.05, 2.31], [5.81, 4.92, 8.91], [8.35, 7.47, 8.49], [8.27, 3.71, 3.98], [4.47, 1.51, 10.15]], "In": [[9.22, 4.1, 7.39], [4.46, 9.83, 1.46], [9.34, 6.25, 1.08], [2.04, 7.57, 1.84], [9.87, 9.12, 2.93], [6.58, 3.84, 1.1], [4.91, 6.66, 0.36], [3.46, 9.17, 4.93], [6.99, 1.95, 7.58], [2.25, 6.23, 5.49], [9.81, 6.67, 5.16], [9.53, 0.85, 5.33], [6.87, 0.66, 1.25], [0.21, 9.11, 6.74], [3.63, 5.07, 2.84], [2.85, 4.3, 10.5], [3.62, 11.08, 7.33], [0.53, 3.55, 3.99], [9.92, 0.47, 8.8], [0.05, 7.68, 10.09], [5.71, 6.29, 5.97], [3.44, 7.77, 8.38], [6.33, 10.19, 8.97], [7.04, 6.89, 3.19]], "O": [[0.12, 7.2, 0.98], [7.45, 8.81, 10.1], [9.21, 6.59, 10.12], [6.52, 6.64, 8.01], [0.19, 0.79, 1.61], [10.4, 10.93, 6.87], [6.69, 8.17, 4.94], [6.21, 2.15, 0.01], [3.5, 8.74, 2.98], [7.91, 0.49, 8.73], [7.44, 7.29, 1.11], [7.45, 10.89, 5.28], [2.79, 0.26, 9.34], [6.75, 9.68, 1.56], [2.05, 3.41, 2.7], [10.02, 4.68, 4.58], [9.54, 0.06, 3.36], [7.48, 3.76, 8.45], [7.16, 2.13, 3.34], [9.92, 2.6, 3.01], [0.19, 2.01, 5.38], [4.14, 6.15, 9.5], [10.23, 8.39, 8.36], [7.2, 5.33, 4.68], [7.62, 9.08, 7.3], [1.91, 6.2, 3.43], [0.85, 5.75, 9.86], [0.75, 9.42, 2.59], [1.8, 8.84, 9.45], [9.22, 8.91, 5.14], [6.36, 5.31, 10.83], [2.85, 1.87, 6.93], [4.16, 5.09, 4.83], [1.93, 6.48, 7.6], [1.94, 4.04, 5.69], [0.06, 4.71, 7.31], [4.8, 3.53, 2.02], [10.44, 2.38, 8.17], [5.29, 0.92, 8.34], [8.22, 4.69, 2.08], [2.09, 10.38, 0.54], [8.94, 6.2, 7.0], [4.65, 10.75, 5.44], [3.02, 5.64, 0.88], [2.45, 0.33, 2.83], [8.5, 2.66, 5.9], [5.1, 0.51, 2.47], [5.29, 10.88, 10.87], [3.04, 2.23, 0.28], [4.56, 3.43, 9.53], [9.2, 7.13, 3.14], [4.98, 4.59, 7.11], [0.18, 10.78, 9.96], [2.17, 9.74, 6.49], [4.09, 2.19, 4.24], [3.67, 8.27, 0.39], [2.01, 3.89, 8.61], [3.93, 7.47, 6.13], [4.63, 9.39, 8.18], [5.78, 2.26, 5.98], [8.81, 1.18, 0.98], [5.25, 6.39, 2.41], [0.51, 7.54, 5.43], [9.27, 9.2, 0.92]], "Si": [[1.16, 5.28, 8.37], [1.31, 10.8, 1.93], [7.75, 8.8, 0.59], [9.86, 1.19, 2.18], [7.69, 9.28, 5.68], [1.73, 10.38, 10.05]]}}, "density": {"method": "The volume that VASP's r²SCAN+rVV10 gave after the learned potential's quench.", "known_error": "It was 4% from the measured density (root mean square) in 45 oxide glasses and dense films.", "g_per_cm3": 6.47}, "thermal_conductivity": {"method": "Calculated by the harmonic theory of Allen and Feldman, in r²SCAN+rVV10 without spin, by our plane-wave PAW DFT code. That relaxed the cell's atoms again at its volume, to 0.003 eV/Å, and found its force constants by perturbation theory, at 500 eV and Γ. They were interpolated to 4×4×4 wavevectors, with the long-ranged forces of the Born charges. A mode's diffusivity sums its couplings to the others by the heat flux, and we gave that sum's delta function a Gaussian's standard deviation of 1 meV, which is four spacings of the lower half of the modes. The modes have Bose–Einstein statistics, and the structure is frozen at every temperature. Anharmonicity, the long free paths of sound waves, any electrons' heat and a film's interfaces are left out.", "known_error": "It usually reads low, and it failed its check on films. For about 55 bulk oxide glasses at room temperature, it gave a median 0.8 of the measured value, and 0.65 to 1.1 for eight in ten. About a quarter of those were measured as diffusivities, which we multiplied by our own heat capacities. For 19 oxide and nitride films the median was 0.8 too, but that range was 0.5 to 1.6, and it predicted the changes between one laboratory's films no better than assuming none. In–Zn and In–Ga–Zn oxides read 0.45 to 0.75, and no oxide of Hf or Zr could be checked. Other temperatures are nearly unchecked, and the cold values can be much lower still, as Si₃N₄'s was at 100 K.", "at_300_k_w_per_m_k": 0.664, "along_x_y_and_z_at_300_k_w_per_m_k": [0.646, 0.703, 0.642], "by_temperature_w_per_m_k": {"100 K": 0.379, "150 K": 0.492, "200 K": 0.57, "250 K": 0.625, "300 K": 0.664, "400 K": 0.711, "500 K": 0.738, "600 K": 0.753}}, "dielectric_response": {"method": "Perturbation theory in r²SCAN+rVV10 by our DFT code, on a shifted 2×2×2 mesh, with the ions' part from the harmonic modes at Γ. One soft mode can dominate that part in a cell.", "known_error": "These weren't themselves checked against measurements. In 356 oxide cells both constants were a median 2% above those of a method in VASP, whose static constant erred by about 25% against measured oxides. That one was 1.6 to 1.8 times too high for five of nine films with much La or Zr, and only 0.4 to 0.6 of the four highest measured constants, those of Nb₂O₅, SrTa₂O₆, LaLuO₃ and a bismuth borate.", "electronic_dielectric_constant": 3.87, "static_dielectric_constant": 14.7, "mean_born_charges_e": {"Hf": 4.95, "In": 3.24, "O": -2.14, "Si": 3.29}}, "run_times": ["r²SCAN+rVV10 relaxation, perturbation theory with a field and Allen–Feldman sums in our DFT code (102 atoms): 687 s on 16 vCPUs (AMD EPYC)."]}